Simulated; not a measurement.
{"formula": "SrAu(SeO3)2", "space_group": "C2/c", "property": "electric field gradients and quadrupole couplings", "method": {"name": "r²SCAN", "program": "dft", "known_error": "These runs use the DFT code's usual PAW data, as the ground state did."}, "notes": ["The gradients are for atoms at rest. Vzz is the tensor's principal value of largest size. A coupling is the size of eQVzz/h, for the isotope's tabulated quadrupole moment Q (Stone, IAEA, INDC(NDS)-0833, 2021). A site's number counts its element's sites in the structure's order.", "Spin–orbit coupling is left out, which can move the gradients at and beside Au. In our tests it moved some heavy elements' by next to nothing, and Bi's in Bi₂Se₃ by over half.", "The gradients are those of the magnetic state, whose order, uneven filling of the orbitals or slight distortion can give a site a gradient or an asymmetry that the structure's symmetry forbids. Where it makes a site's atoms differ, the largest is given. An NQR line leaves out the hyperfine field of that order, which would split it.", "The remaining notes are on the crystal's structure and ground state.", "r²SCAN can choose the wrong magnetic order, or give one to a crystal that really has none."], "caution": "The crystal's structure or ground state is in some doubt; see the notes after the results.", "structure": {"cell": {"a": 7.992, "b": 5.337, "c": 15.568, "beta": 92.09}, "sites": [["Sr", "4e", 0, 0.0622, 0.25], ["Au", "4a", 0, 0, 0], ["Se", "8f", 0.1328, 0.4995, 0.1033], ["O", "8f", 0.0304, 0.2178, 0.6146], ["O", "8f", 0.0376, 0.2981, 0.4071], ["O", "8f", 0.1941, 0.4411, 0.2049]], "relaxed_in": "r²SCAN", "starting_structure": "a calculated one from the Open Quantum Materials Database"}, "values": {"sites": {"Sr": {"Vzz_1e21_V_per_m2": -2.26, "asymmetry": 0.32, "isotope": "87Sr", "quadrupole_coupling_size_MHz": 16.7, "highest_NQR_line_MHz": 2.76}, "Au": {"Vzz_1e21_V_per_m2": 21.9, "asymmetry": 0.39, "Vzz_axis": "at 88° to its shortest bond (to O)", "isotope": "197Au", "quadrupole_coupling_size_MHz": 290, "highest_NQR_line_MHz": 149}, "Se": {"Vzz_1e21_V_per_m2": -35.2, "asymmetry": 0.16}, "O1": {"Vzz_1e21_V_per_m2": 12.5, "asymmetry": 0.77, "isotope": "17O", "quadrupole_coupling_size_MHz": 7.73, "highest_NQR_line_MHz": 2.12}, "O2": {"Vzz_1e21_V_per_m2": 12.1, "asymmetry": 0.79, "isotope": "17O", "quadrupole_coupling_size_MHz": 7.5, "highest_NQR_line_MHz": 2.05}, "O3": {"Vzz_1e21_V_per_m2": 13.9, "asymmetry": 0.12, "isotope": "17O", "quadrupole_coupling_size_MHz": 8.62, "highest_NQR_line_MHz": 2.58}}}, "ground_state": {"method": "r²SCAN", "program": "dft", "energy_above_hull_meV_per_atom": 89, "magnetic_order": "antiferromagnetic"}, "notes_on_the_results": {"notes": ["By Löwdin's projections in the DFT code, Au's d orbitals hold 9.33 electrons, and dxy + dx²−y² − (dxz + dyz)/2 − dz² is −0.42, with z along the axis of Vzz. These counts move charge from anions to cations, so they compare only between sites with like neighbours, and to about 0.03 electron. A positive imbalance makes Vzz more positive, but uneven p orbitals, which aren't counted, often outweigh it.", "The gradient at Au is less sure than the known error says. Those of linear gold(I) were 11 to 38% too small, and those of square-planar gold(III) up to 1.9 mm/s off, most of all where the measured one is near zero.", "The remaining notes are on the crystal's structure and ground state.", "Without a U, the gap in r²SCAN of a compound with moments on an open d shell can be several times too narrow."]}, "run_times": {"this_property": ["r²SCAN single point with electric field gradients (40 atoms, 64 k-points, spin-polarised): 2.9 min on 16 vCPUs (Intel Xeon).", "r²SCAN single point (40 atoms, 64 k-points, spin-polarised): 81 s on 16 vCPUs (AMD EPYC).", "Together these used 68 vCPU-minutes."]}}